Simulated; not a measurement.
{"formula": "UOAt", "space_group": "P4/nmm", "property": "relaxed structure and formation energy", "method": {"name": "r²SCAN+rVV10", "program": "dft", "known_error": "On compounds of Pa to Cm in our tests, with or without rVV10, it missed over 50 measured formation enthalpies by 0.07 to 0.08 eV per atom and 147 volumes by 2.2% on average."}, "notes": ["DFT took every step of the relaxation. No distortion of lower symmetry was looked for, except any that an order of spins or orbitals brings, so the crystal may be unstable against one.", "The values with spin–orbit coupling rest on a further run, with no atom moved and the spins started along c. All the others leave it out. With Pa to Cm we haven't tested the coupling's effect on the formation energy against measurement, and it can differ much between functionals and between programs.", "The hull is built from a list of measured and predicted phases of these elements, in the same method. Most of those were relaxed by a learned potential and then loosely by DFT, which in a few left the potential's cell as it was.", "Our list of phases has no other structure of this formula, so none was compared.", "Nearly all the compounds of At from which the hull is built are copies of like elements' compounds, so a missing competing phase is likelier than usual.", "Spin–orbit coupling, left out unless a result names it, is strong in At. In our r²SCAN tests it raised four astatides' formation energies by 0.2 eV per At atom, lowered KAtF₄'s by as much, and narrowed the astatides' gaps by up to 0.9 eV.", "A partly filled 5f shell has several states in r²SCAN, and a calculation can end in one that is up to 0.1 eV per atom above the lowest, with another gap and another ranking of the magnetic orders.", "The moments on uranium are the spins alone, without the orbital moment, which opposes the spin and is usually as large or larger. The real moments on uranium, and their order, may be quite different, or they may vanish.", "With spin–orbit coupling a gap in r²SCAN+rVV10 is usually too narrow, so it needn't be nearer the real one than the gap without.", "r²SCAN+rVV10 can choose the wrong magnetic order, or give one to a crystal that really has none."], "caution": "Some of these results are doubtful; see the notes after them.", "values": {"formation_energy_eV_per_atom": -2.359, "energy_above_hull_meV_per_atom": 0, "band_gap_eV": 0.64, "gap_is_direct": false, "least_direct_gap_eV": 0.73, "density_g_per_cm3": 9.76, "volume_Å3_per_atom": 26.31, "magnetic_order": "ferromagnetic", "kind_of_order_is_decided_in_this_method": false, "net_moment_μB_per_formula_unit": 3.0, "formation_energy_with_spin_orbit_eV_per_atom": -2.251, "band_gap_with_spin_orbit_eV": 0.51, "dimensions_of_bonding": 2, "is_polar": false, "nearest_neighbours_Å": {"U–O": 2.37, "U–At": 3.47}, "neighbours": {"U": "4 O at 2.37 Å and 4 At at 3.47 Å [UO₄At₄ square antiprism; 1 more At at 4.36 Å]", "O": "4 U at 2.37 Å", "At": "4 U at 3.47 Å"}, "shortest_distances_of_other_pairs_Å": {"U–U": 3.76}, "lowest_mixture_of_other_formulas": [{"formula": "UO2", "space_group": "Cmce", "share_of_atoms": 0.5, "formation_energy_eV_per_atom": -3.712, "structure_is_from": "our own calculations"}, {"formula": "UAt3", "space_group": "Cmcm", "share_of_atoms": 0.444, "formation_energy_eV_per_atom": -0.96, "structure_is_by_analogy": true}, {"formula": "U", "share_of_atoms": 0.056}], "energy_above_that_mixture_meV_per_atom": -76}, "structure": {"origin_choice": 2, "cell": {"a": 4.071, "c": 9.523}, "sites": [["U", "2c", 0.25, 0.25, 0.1271], ["O", "2a", 0.75, 0.25, 0], ["At", "2c", 0.25, 0.25, 0.6697]], "relaxed_in": "r²SCAN+rVV10", "before_relaxation": {"source": "a guess, made by putting other elements into another crystal's structure, with its cell estimated from like compounds, by learned potentials and a fit to DFT's volumes", "space_group": "P4/nmm", "origin_choice": 2, "cell": {"a": 4.303, "c": 9.655}, "sites": [["U", "2c", 0.25, 0.25, 0.1247], ["O", "2a", 0.75, 0.25, 0], ["At", "2c", 0.25, 0.25, 0.6802]]}}, "notes_on_the_results": {"notes": ["Through its 4 O, U shares edges with 4 U, and corners with 4 U (U–O–U 119°). That count leaves out At.", "The strongest bonds, judged by their lengths, form layers, and the shortest contact between those is At–At at 4.33 Å.", "The formation energy is relative to α-U, O₂ molecules and solid At₂ (a calculated form, as the solid has never been made).", "The relaxed crystal is itself among the listed phases, one built by analogy with a form of NpOI.", "Astatine and uranium have no stable isotopes, so this crystal is radioactive.", "The magnetic order is undecided, since an order that lay near or below parallel spins in rougher runs has no final run on this structure.", "A distortion to a lower symmetry strains the crystal by up to 0.3% and shifts atoms by up to 0.03 Å, which is averaged out in the structure that is given. Before that averaging, 5/8 of U has 4 O at 2.36 Å, 1/8 has 4 O (2 at 2.36 and 2 at 2.41 Å) and 1/4 has 4 O (2 at 2.36, 1 at 2.37 and 1 at 2.39 Å).", "The band gap is indirect, from M to Γ. Both edges of the gap belong to the majority spin. The least direct gap within one spin lies at a point near k = (0.4, 0.4, 0). r²SCAN puts the filled 5f levels of uranium too high and the empty ones too low, so the real gap may be much wider than r²SCAN's. Here k is in the reciprocal axes of the conventional cell.", "Spin–orbit coupling changes the gap by at most a third, and on average narrows the direct gaps by under a third of the least one, so the bands are taken not to be inverted by it."]}, "run_times": {"relaxation_and_ground_state": ["r²SCAN+rVV10 single point, 11 runs: from 18 s (6 atoms, 72 k-points, light settings) to 10 min (6 atoms, 252 k-points, spin-polarised) on 4 vCPUs (Intel Xeon), summing to 19 min.", "r²SCAN+rVV10 single point, 6 runs (spin-polarised, light settings): from 25 s (12 atoms, 54 k-points) to 22 min (24 atoms, 32 k-points) on 16 vCPUs, summing to 56 min.", "r²SCAN+rVV10 relaxation (6 atoms, 100 k-points, spin-polarised, 22 steps): 5.2 min on 4 vCPUs (Intel Xeon).", "r²SCAN+rVV10 relaxation, 4 runs (spin-polarised): from 49 s (12 atoms, 128 k-points, 2 steps) to 3.0 h (24 atoms, 36 k-points, 18 steps) on 16 vCPUs (Intel Xeon), summing to 3.6 h.", "r²SCAN+rVV10 relaxation, 2 runs (24 atoms, spin-polarised, 11 steps): 78 min (72 k-points) and 1.9 h (64 k-points) on 32 vCPUs (Intel Xeon).", "r²SCAN+rVV10 relaxation, with its SCF unconverged, 2 runs (24 atoms, spin-polarised): 12 min (36 k-points) and 19 min (64 k-points) on 16 vCPUs (Intel Xeon).", "r²SCAN+rVV10 single point with band energies, 2 runs (6 atoms, 252 k-points, spin-polarised): 3.0 min (bands at 29 k-points) and 4.0 min (bands at 159 k-points) on 16 vCPUs (Intel Xeon).", "r²SCAN+rVV10 single point with band energies, 2 runs (6 atoms, spin-polarised): 5.4 min (72 k-points, bands at 19 k-points) and 14 min (252 k-points, bands at 10 k-points) on 4 vCPUs (Intel Xeon).", "r²SCAN+rVV10+SOC single point with band energies, 2 runs (6 atoms, 72 k-points): 6.1 min (bands at 19 k-points) and 6.2 min (with a search for the band edges over many further k-points) on 16 vCPUs (Intel Xeon).", "Together these used 192 vCPU-hours."]}}